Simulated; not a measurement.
{"formula": "RbLiGe2Cl6", "space_group": "C2/c", "property": "Bader charges", "method": {"name": "r²SCAN+rVV10, with Bader's analysis of the density", "program": "our DFT code", "known_error": "In our tests on over 100 crystals, our DFT code's and VASP's mean charges of an element differed by 0.01 e in the median, and by about 0.3 e at most, in perchlorates, where our DFT code's match a calculation with all the electrons."}, "notes": ["A Bader charge is not an oxidation state: in a salt it's usually smaller, and in an alloy it also counts how the atoms share the space.", "Our own script averages the atoms' charges, and gives any maximum of the density on a bond between two like atoms of a non-metal or metalloid to those atoms.", "The remaining notes are on the crystal's structure and ground state.", "The gap of a halide in r²SCAN+rVV10 is typically 25 to 35% too narrow, by our tests."], "caution": "The crystal's structure or ground state is in some doubt; see the notes after the results.", "structure": {"cell": {"a": 11.621, "b": 11.424, "c": 9.011, "beta": 116.46}, "sites": [["Rb", "4e", 0, 0.172, 0.25], ["Li", "4e", 0, 0.783, 0.25], ["Ge", "8f", 0.1585, 0.4602, 0.183], ["Cl", "8f", 0.1402, 0.3564, -0.0538], ["Cl", "8f", 0.117, 0.0736, 0.6667], ["Cl", "8f", 0.1858, 0.3627, 0.5788]], "relaxed_in": "r²SCAN+rVV10", "starting_structure": "a calculated one from the Alexandria database"}, "values": {"mean_charges_e": {"Rb": 0.88, "Li": 0.91, "Ge": 1.14, "Cl": -0.68}, "mean_basin_volumes_Å3": {"Rb": 28.6, "Li": 3.9, "Ge": 20.8, "Cl": 31.9}}, "ground_state": {"method": "r²SCAN+rVV10", "program": "our DFT code", "energy_above_hull_meV_per_atom": 55, "magnetic_order": "none"}, "notes_on_the_results": {"notes": ["The remaining notes are on the crystal's structure and ground state.", "The crystal's relaxation moved far from the starting structure."]}, "run_times": {"this_property": ["Our DFT code, r²SCAN+rVV10 single point with Bader charges (20 atoms, 80 k-points): 26 s on 16 vCPUs (Intel Xeon)."]}}